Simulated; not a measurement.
{"formula": "Zn2GaV3O8", "space_group": "R-3", "property": "band gap", "method": {"name": "HSE06, without phonons or spin–orbit coupling", "program": "dft", "known_error": "In our tests on seven magnetic oxides of Ti or V, HSE06's gap was 0.9 to 2.2 eV wider than the measured one."}, "notes": ["Whether the gap is direct is judged in the zone of the magnetic cell, which is twice as large as the crystal's primitive cell and folds its bands.", "Excitations within a partly filled d shell can absorb light far below this gap.", "The remaining notes are on the crystal's structure and ground state.", "r²SCAN+U can choose the wrong magnetic order, or give one to a crystal that really has none.", "With a U, an order of the d orbitals can distort a crystal far more than it really does."], "values": {"band_gap_eV": 3.09, "gap_type": "indirect, but nearly direct", "least_direct_gap_eV": 3.11, "sizes_of_the_largest_moments_within_atomic_spheres_μB": {"V": 1.54}}, "structure": {"cell": {"a": 5.915, "c": 14.672}, "sites": [["Zn", "6c", 0, 0, 0.3744], ["Ga", "3a", 0, 0, 0], ["V", "9d", 0.5, 0, 0.5], ["O", "6c", 0, 0, 0.2387], ["O", "18f", 0.0298, 0.5068, 0.7513]], "relaxed_in": "r²SCAN+U (U = 1 eV on V)", "starting_structure": "a guess, made by putting other elements into another crystal's structure, and relaxing or resizing it with learned potentials"}, "ground_state": {"method": "r²SCAN+U", "program": "dft", "energy_above_hull_meV_per_atom": 8, "band_gap_eV": 1.51, "magnetic_order": "antiferromagnetic"}, "notes_on_the_results": {"notes": ["The remaining notes are on the crystal's structure and ground state.", "The crystal's structure is within 0.1 Å of space group R-3m.", "The crystal's relaxation began in space group R-3m with 14 atoms in the primitive cell, and didn't keep that symmetry."]}, "run_times": {"this_property": ["HSE06 single point with band energies (28 atoms, 32 k-points, bands at 3 k-points, spin-polarised): 94 s on 16 vCPUs (AMD EPYC)."]}}